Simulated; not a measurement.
{"formula": "Ba2CaBi2CuF14", "space_group": "C2/c", "property": "relaxed structure and formation energy", "method": {"name": "r²SCAN", "program": "dft", "known_error": "On oxides and halides in our tests, it missed measured formation enthalpies by 0.07 eV per atom and volumes by 1% on average. Its competing phases and elements may have used any of our builds. Put on one zero, their energies agreed within 0.13 meV per atom in nine of ten, but about one magnetic run in fifty ended in another state."}, "notes": ["The values with spin–orbit coupling rest on a further run, with no atom moved and the spins started along c. All the others leave it out. In our tests on four compounds of Pb, formation energies lay 0.12 eV per atom below measured enthalpies on average without the coupling, and 0.03 below with it.", "The hull is built from a list of measured and predicted phases of these elements, in the same method. Most of those were relaxed by a learned potential and then loosely by DFT, which in a few left the potential's cell as it was.", "In our tests the cohesive energies of 22 transition metals missed by 0.4 eV per atom on average, and a compound carries its elements' errors in proportion.", "Without spin–orbit coupling, which lowers free atoms of Tl, Pb, Bi and Po, the cohesive energy is too high.", "A label such as F1 counts that element's sites, in the structure's order.", "Our list of phases has no other structure of this formula, so none was compared.", "The relaxed crystal is itself among the listed phases, one from the Materials Project.", "r²SCAN can choose the wrong magnetic order, or give one to a crystal that really has none."], "caution": "Some of these results are doubtful; see the notes after them.", "values": {"formation_energy_eV_per_atom": -3.191, "energy_above_hull_meV_per_atom": 56, "cohesive_energy_eV_per_atom": 4.54, "band_gap_eV": 1.82, "gap_is_direct": true, "least_direct_gap_eV": 1.82, "density_g_per_cm3": 5.62, "volume_Å3_per_atom": 15.68, "magnetic_order": "ferromagnetic", "kind_of_order_is_decided_in_this_method": false, "net_moment_μB_per_formula_unit": 1.0, "formation_energy_with_spin_orbit_eV_per_atom": -3.133, "band_gap_with_spin_orbit_eV": 1.81, "dimensions_of_bonding": 3, "is_polar": false, "nearest_neighbours_Å": {"Cu–F": 1.89, "Bi–F": 2.18, "Ca–F": 2.23, "Ba–F": 2.59}, "neighbours": {"Ba": "9 F at 2.59 to 2.94 Å", "Ca": "8 F at 2.23 to 2.51 Å", "Bi": "7 F at 2.18 to 2.57 Å", "Cu": "6 F (2 at 1.89, 2 at 1.97 and 2 at 2.41 Å) [CuF₆ octahedron, uneven bonds, angles 84 to 96°]", "F1": "1 Cu at 1.97 Å, 1 Ca at 2.45 Å, 1 Bi at 2.57 Å and 1 Ba at 2.85 Å", "F2 and F4": "1 Ca at 2.23 to 2.30 Å, 1 Bi at 2.27 Å and 1 Ba at 2.59 to 2.70 Å", "F3": "1 Cu at 1.89 Å, 1 Bi at 2.48 Å (Cu–F–Bi 107°) and 1 Ba at 2.86 Å", "F5": "1 Bi at 2.32 Å, 1 Cu at 2.41 Å (Bi–F–Cu 104°) and 2 Ba at 2.75 and 2.82 Å", "F6": "1 Bi at 2.18 Å, 1 Ca at 2.51 Å and 1 Ba at 2.74 Å", "F7": "1 Bi at 2.22 Å and 2 Ba at 2.71 and 2.94 Å"}, "shortest_distances_of_other_pairs_Å": {"Bi–Cu": 3.53, "Ca–Bi": 3.69, "Ba–Bi": 3.82}, "lowest_mixture_of_other_formulas": [{"formula": "Ba4Bi3F17", "space_group": "P1", "share_of_atoms": 0.6, "formation_energy_eV_per_atom": -3.446, "structure_is_from": "the Materials Project"}, {"formula": "CaCuF4", "space_group": "I4/mcm", "share_of_atoms": 0.3, "formation_energy_eV_per_atom": -3.06, "structure_is_from": "the Materials Project"}, {"formula": "BiF3", "space_group": "Pnma", "share_of_atoms": 0.1, "formation_energy_eV_per_atom": -2.612, "structure_is_from": "the Materials Project"}], "energy_above_that_mixture_meV_per_atom": 56}, "structure": {"cell": {"a": 14.009, "b": 5.422, "c": 16.521, "beta": 91.35}, "sites": [["Ba", "8f", 0.1876, 0.4164, 0.3824], ["Ca", "4e", 0, 0.9629, 0.25], ["Bi", "8f", 0.1, 0.4749, 0.1209], ["Cu", "4a", 0, 0, 0], ["F", "8f", 0.0204, 0.1176, 0.3888], ["F", "8f", 0.0349, 0.3627, 0.8281], ["F", "8f", 0.0713, 0.2912, 0.9847], ["F", "8f", 0.1164, 0.2595, 0.2381], ["F", "8f", 0.1452, 0.2217, 0.5308], ["F", "8f", 0.1508, 0.221, 0.6968], ["F", "8f", 0.2451, 0.1056, 0.8868]], "relaxed_in": "r²SCAN", "before_relaxation": {"source": "a calculated one from the Materials Project", "space_group": "C2/c", "cell": {"a": 14.438, "b": 5.55, "c": 16.367, "beta": 90.19}, "sites": [["Ba", "8f", 0.186, 0.4017, 0.3742], ["Ca", "4e", 0, 0.9289, 0.25], ["Bi", "8f", 0.1113, 0.4388, 0.1208], ["Cu", "4a", 0, 0, 0], ["F", "8f", 0.0213, 0.1077, 0.3878], ["F", "8f", 0.0224, 0.3851, 0.832], ["F", "8f", 0.0727, 0.2886, 0.987], ["F", "8f", 0.1217, 0.1887, 0.2347], ["F", "8f", 0.1502, 0.234, 0.5389], ["F", "8f", 0.1681, 0.3049, 0.7129], ["F", "8f", 0.2409, 0.1406, 0.895]]}}, "notes_on_the_results": {"notes": ["DFT reaches this structure both by itself and after a learned potential has taken the relaxation's first steps. No distortion of lower symmetry was looked for, except any that an order of spins or orbitals brings, so the crystal may be unstable against one.", "The lowest orders that were compared lie within 1 meV per magnetic atom of each other, so in this method the crystal would order only below about 10 K, if at all, unless other pairs of spins couple more strongly.", "The crystal's relaxation moved far from the starting structure.", "Through its 9 F, Ba shares a face with 1 Bi, edges with 1 Ba, 1 Ca, 2 Bi and 1 Cu, and corners with 2 Ba, 2 Ca, 2 Bi and 2 Cu. Through its 8 F, Ca shares edges with 2 Ba and 4 Bi, and corners with 4 Ba and 2 Cu. Through its 7 F, Bi shares a face with 1 Ba, edges with 2 Ba, 2 Ca and 1 Cu, and corners with 2 Ba and 1 Cu. Through its 6 F, Cu shares edges with 2 Ba and 2 Bi, and corners with 4 Ba, 2 Ca and 2 Bi.", "The formation energy is relative to bcc Ba, fcc Ca, rhombohedral Bi, fcc Cu and F₂ molecules.", "The magnetic order is undecided, since the lowest states are too close to rank with confidence.", "The band gap is direct, at the zone-boundary point k = (0.5, 0.5, 0). Both edges of the gap belong to the minority spin. The valence bands are as high at the zone-boundary point k = (1, 0, 0), to within 0.01 eV. Here k is in the reciprocal axes of the conventional cell.", "Without a U, the gap in r²SCAN of a compound with moments on an open d shell can be several times too narrow."]}, "run_times": {"relaxation_and_ground_state": ["The learned potential PET-MAD, first guess at the structure, which DFT may not use (40 atoms): 30 s on 4 vCPUs (AMD EPYC).", "r²SCAN single point, 16 runs (spin-polarised): from 6 s (40 atoms, 12 k-points, light settings) to 1.8 min (40 atoms, 80 k-points) on 16 vCPUs, summing to 8.0 min.", "r²SCAN single point (40 atoms, 12 k-points, light settings): 41 s on 4 vCPUs (Intel Xeon).", "r²SCAN relaxation, 2 runs (40 atoms, spin-polarised, 7 steps): 29 s (12 k-points) and 35 s (24 k-points) on 16 vCPUs (AMD EPYC).", "r²SCAN single point with band energies, 3 runs (40 atoms, spin-polarised): from 23 s (12 k-points, bands at 14 k-points) to 75 s (80 k-points, bands at 37 k-points) on 16 vCPUs (AMD EPYC), summing to 2.5 min.", "r²SCAN+SOC single point with band energies (40 atoms, 12 k-points, bands at 14 k-points): 66 s on 16 vCPUs (AMD EPYC).", "Together these used 3.5 vCPU-hours."]}}